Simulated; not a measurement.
{"formula": "ZnS", "space_group": "P3m1", "property": "elastic stiffness", "method": {"name": "r²SCAN, from the stresses under strains of about 1% with the atoms relaxed, at 0 K", "program": "dft", "known_error": "In our tests of r²SCAN on semiconductors and insulators without moments, the bulk modulus was typically 6% from the measured one (167 crystals), and the shear modulus 4%, mostly too high (57)."}, "notes": ["The constants are the independent ones, in Voigt's notation, with x along a and y in the plane of a and b.", "The first three moduli are a polycrystal's, as Hill's means of Reuss's and Voigt's bounds, and they give the sound speeds and the Debye temperature. The hydrostatic bulk modulus is a single crystal's, in the limit of zero pressure. The minimum conductivity is Cahill's estimate of what vibrations alone would carry in the same solid fully disordered, at high temperature, and isn't the crystal's.", "An elastically stable crystal can still have unstable vibrations.", "The remaining notes are on the crystal's structure and ground state.", "The gap in r²SCAN is typically 20 to 30% too narrow, by our tests."], "structure": {"cell": {"a": 3.81, "c": 56.044}, "sites": [["Zn", "1a", 0, 0, 0], ["Zn", "1a", 0, 0, 0.1112], ["Zn", "1a", 0, 0, 0.2778], ["Zn", "1a", 0, 0, 0.4443], ["Zn", "1a", 0, 0, 0.5556], ["Zn", "1a", 0, 0, 0.7778], ["Zn", "1b", "1/3", "2/3", 0.0556], ["Zn", "1b", "1/3", "2/3", 0.2222], ["Zn", "1b", "1/3", "2/3", 0.3888], ["Zn", "1b", "1/3", "2/3", 0.6111], ["Zn", "1b", "1/3", "2/3", 0.7223], ["Zn", "1b", "1/3", "2/3", 0.8889], ["Zn", "1c", "2/3", "1/3", 0.1667], ["Zn", "1c", "2/3", "1/3", 0.3333], ["Zn", "1c", "2/3", "1/3", 0.4999], ["Zn", "1c", "2/3", "1/3", 0.6667], ["Zn", "1c", "2/3", "1/3", 0.8333], ["Zn", "1c", "2/3", "1/3", 0.9445], ["S", "1a", 0, 0, 0.0416], ["S", "1a", 0, 0, 0.1528], ["S", "1a", 0, 0, 0.3194], ["S", "1a", 0, 0, 0.486], ["S", "1a", 0, 0, 0.5972], ["S", "1a", 0, 0, 0.8194], ["S", "1b", "1/3", "2/3", 0.0973], ["S", "1b", "1/3", "2/3", 0.2639], ["S", "1b", "1/3", "2/3", 0.4305], ["S", "1b", "1/3", "2/3", 0.6527], ["S", "1b", "1/3", "2/3", 0.7639], ["S", "1b", "1/3", "2/3", 0.9306], ["S", "1c", "2/3", "1/3", 0.2084], ["S", "1c", "2/3", "1/3", 0.3749], ["S", "1c", "2/3", "1/3", 0.5416], ["S", "1c", "2/3", "1/3", 0.7084], ["S", "1c", "2/3", "1/3", 0.8749], ["S", "1c", "2/3", "1/3", 0.9861]], "relaxed_in": "r²SCAN", "starting_structure": "a calculated one from the Materials Project"}, "values": {"bulk_modulus_GPa": 78.5, "shear_modulus_GPa": 35.7, "young_modulus_GPa": 92.9, "poisson_ratio": 0.3, "elastically_stable": true, "elastic_constants_GPa": {"C11": 130, "C12": 59.4, "C13": 45.1, "C33": 147, "C44": 30.7, "C14": 4.4}, "density_g_per_cm3": 4.13, "hydrostatic_bulk_modulus_GPa": 78.5, "bulk_modulus_bounds_GPa": [78.5, 78.5], "shear_modulus_bounds_GPa": [34.8, 36.5], "universal_anisotropy_index": 0.24, "bulk_over_shear_modulus": 2.2, "young_moduli_along_x_y_z_GPa": [97.3, 97.3, 125], "linear_compressibilities_along_x_y_z_per_TPa": [4.28, 4.28, 4.19], "longitudinal_sound_speed_km_per_s": 5.52, "transverse_sound_speed_km_per_s": 2.94, "mean_sound_speed_km_per_s": 3.28, "debye_temperature_K": 363, "minimum_lattice_thermal_conductivity_W_per_m_K": 0.87}, "measured": ["Measured on ZnS (phase not stated): Debye temperature 310 K.", "Measured on ZnS (cubic, F-43m): Debye temperature 315 K (300 K).", "Measured on ZnS (phase not stated): Debye temperature 315 K (calorimetric, limit T to 0 K).", "Measured on ZnS (F-43m): Poisson's ratio 0.28 (multispectral grade).", "Measured on ZnS (phase not stated): Poisson's ratio 0.31 (ceramic, 293 K, polycrystal average computed from measured single-crystal data).", "Measured on ZnS (F-43m): Poisson's ratio 0.32 (295 K, Voigt-Reuss-Hill average of measured elastic constants).", "Measured on ZnS (F-43m): Young's modulus 74.5 GPa (Cleartran grade).", "Measured on ZnS (phase not stated): Young's modulus 75 GPa (single crystal).", "Measured on ZnS (phase not stated): Young's modulus 75 GPa (polycrystal, CVD).", "Measured on ZnS (phase not stated): bulk modulus 80.41 GPa (273 K).", "Measured on ZnS (phase not stated): bulk modulus 76.9 GPa.", "Measured on ZnS (cubic, F-43m): bulk modulus 78 GPa (293 K, polycrystal average from single-crystal data).", "Measured on ZnS (wurtzite 2H, P63mc): density 4.09 g/cm³ (X-ray density).", "Measured on ZnS (wurtzite, P63mc): density 4.0859 g/cm³ (298 K, X-ray diffraction).", "Measured on ZnS (phase not stated): density 4.1 g/cm³.", "Measured on ZnS (phase not stated): longitudinal speed of sound 5.51 km/s.", "Measured on ZnS (sphalerite, F-43m): longitudinal speed of sound 5.31 km/s.", "Measured on ZnS (F-43m): longitudinal speed of sound 5.398 km/s (295 K, Voigt-Reuss-Hill average of measured elastic constants).", "Measured on ZnS (sphalerite, F-43m): shear modulus 32.3 GPa.", "Measured on ZnS (sphalerite, F-43m): shear modulus 31.5 GPa (298 K).", "Measured on ZnS (F-43m): shear modulus 30.9 GPa (isotropic average of measured elastic constants).", "Measured on ZnS (F-43m): transverse speed of sound 2.776 km/s (295 K, Voigt-Reuss-Hill average of measured elastic constants).", "Measured on ZnS (sphalerite, F-43m): transverse speed of sound 2.56 km/s.", "Measured on ZnS (sphalerite, F-43m): transverse speed of sound 2.56 km/s (mean value for mineral)."], "ground_state": {"method": "r²SCAN", "program": "dft", "energy_above_hull_meV_per_atom": 0, "magnetic_order": "none"}, "run_times": {"this_property": ["r²SCAN relaxation in a fixed cell for the elastic constants, 5 runs (36 atoms, 64 k-points): from 23 s (1 step) to 2.4 min (3 steps) on 16 vCPUs, summing to 6.4 min."]}}